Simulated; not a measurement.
{"formula": "BaLaGaO4", "space_group": "P2_12_12_1", "property": "relaxed structure and formation energy", "method": {"name": "r²SCAN", "program": "dft", "known_error": "On oxides and halides in our tests, it missed measured formation enthalpies by 0.07 eV per atom and volumes by 1% on average. Its competing phases and elements may have used any of our builds. Put on one zero, their energies agreed within 0.13 meV per atom in nine of ten, but about one magnetic run in fifty ended in another state."}, "notes": ["A learned potential took the relaxation's first steps, and DFT finished it. No distortion of lower symmetry was looked for, except any that an order of spins or orbitals brings, so the crystal may be unstable against one.", "The hull is built from a list of measured and predicted phases of these elements, in the same method. Most of those were relaxed by a learned potential and then loosely by DFT, which in a few left the potential's cell as it was.", "A label such as O1 counts that element's sites, in the structure's order.", "The formation energy is relative to bcc Ba, double hcp La, α-Ga and O₂ molecules.", "Our list of phases has no other structure of this formula, so none was compared.", "The gap in r²SCAN is typically 20 to 30% too narrow, by our tests."], "values": {"formation_energy_eV_per_atom": -2.992, "energy_above_hull_meV_per_atom": 0, "cohesive_energy_eV_per_atom": 5.87, "band_gap_eV": 4.73, "gap_is_direct": true, "least_direct_gap_eV": 4.73, "density_g_per_cm3": 6.33, "volume_Å3_per_atom": 15.36, "magnetic_order": "none", "dimensions_of_bonding": 3, "is_polar": false, "nearest_neighbours_Å": {"Ga–O": 1.84, "La–O": 2.36, "Ba–O": 2.56}, "neighbours": {"Ba": "11 O at 2.56 to 3.47 Å and 4 Ga at 3.27 to 3.50 Å [1 more O at 4.14 Å]", "La": "8 O at 2.36 to 2.81 Å", "Ga": "4 O (2 at 1.84, 1 at 1.85 and 1 at 1.86 Å) [GaO₄, with angles of 99 to 130°]", "O1": "1 Ga at 1.85 Å, 2 La at 2.52 and 2.81 Å and 3 Ba (1 at 2.79, 1 at 2.91 and 1 at 3.01 Å)", "O2": "1 Ga at 1.84 Å, 2 La at 2.56 and 2.58 Å and 1 Ba at 2.56 Å", "O3": "1 Ga at 1.86 Å, 2 La at 2.36 and 2.68 Å and 3 Ba (1 at 2.88 and 2 at 3.18 Å)", "O4": "1 Ga at 1.84 Å, 2 La at 2.51 and 2.52 Å and 3 Ba (1 at 2.86, 1 at 3.02 and 1 at 3.47 Å)"}, "shortest_distances_of_other_pairs_Å": {"La–Ga": 3.25, "Ba–La": 3.71, "La–La": 3.77}, "lowest_mixture_of_other_formulas": [{"formula": "Ba6La2Ga4O15", "space_group": "Cc", "share_of_atoms": 0.551, "formation_energy_eV_per_atom": -2.832, "structure_is_from": "the Materials Project"}, {"formula": "La3GaO6", "space_group": "Cmc2_1", "share_of_atoms": 0.34, "formation_energy_eV_per_atom": -3.342, "structure_is_from": "the Materials Project"}, {"formula": "Ba3Ga4O9", "space_group": "P-1", "share_of_atoms": 0.109, "formation_energy_eV_per_atom": -2.528, "structure_is_from": "the Materials Project"}], "energy_above_that_mixture_meV_per_atom": -19}, "measured": ["Measured at an unlisted temperature: a = 5.912 Å, b = 7.271 Å and c = 10.044 Å (Rüter and Müller-Buschbaum, Zeitschrift für anorganische und allgemeine Chemie, 1990; COD 2002565). The relaxed volume is 0.4% smaller. In the measured cell, the relaxed fractional coordinates put every atom within 0.04 Å of its measured place.", "Measured: volume 15.42 Å³/atom (diffraction)."], "structure": {"cell": {"a": 5.913, "b": 7.264, "c": 10.011}, "sites": [["Ba", "4a", 0.0096, 0.0812, 0.4206], ["La", "4a", 0.0146, 0.2469, 0.7997], ["Ga", "4a", 0.0143, 0.5317, 0.4158], ["O", "4a", 0.0016, 0.4007, 0.5746], ["O", "4a", 0.1474, 0.7516, 0.4633], ["O", "4a", 0.2416, 0.4421, 0.3044], ["O", "4a", 0.2456, 0.9879, 0.1808]], "relaxed_in": "r²SCAN", "before_relaxation": {"source": "a measured one from the Crystallography Open Database", "space_group": "P2_12_12_1", "cell": {"a": 5.912, "b": 7.271, "c": 10.044}, "sites": [["Ba", "4a", 0.0097, 0.0836, 0.4204], ["La", "4a", 0.0161, 0.2463, 0.8005], ["Ga", "4a", 0.0141, 0.5324, 0.4158], ["O", "4a", 0.003, 0.403, 0.576], ["O", "4a", 0.149, 0.753, 0.463], ["O", "4a", 0.242, 0.444, 0.306], ["O", "4a", 0.248, 0.988, 0.178]]}}, "notes_on_the_results": {"notes": ["Through its 11 O, Ba shares faces with 2 Ba, 6 La and 2 Ga, edges with 2 Ba and 2 Ga, and corners with 8 Ba, 3 La and 1 Ga. Through its 8 O, La shares faces with 6 Ba and 2 La, edges with 2 Ga, and corners with 3 Ba, 2 La and 4 Ga. Through its 4 O, Ga shares faces with 2 Ba, edges with 2 Ba and 2 La, and corners with 1 Ba and 4 La.", "The relaxed crystal is itself among the listed phases, one from the Materials Project, and the Materials Project or the COD lists a sample in its space group.", "No moments survive from a start with parallel spins.", "The band gap is direct, at Γ."]}, "run_times": {"relaxation_and_ground_state": ["The learned potential PET-MAD, first guess at the structure, which DFT may not use (28 atoms): 14 s on 4 vCPUs (AMD EPYC).", "r²SCAN single point, 2 runs (28 atoms): 57 s (90 k-points) and 70 s (24 k-points, spin-polarised) on 4 vCPUs (Intel Xeon).", "r²SCAN relaxation (28 atoms, 24 k-points, 6 steps): 1.7 min on 4 vCPUs (Intel Xeon Platinum 8375C).", "r²SCAN single point with band energies, 2 runs (28 atoms, 24 k-points): 44 s (bands at 14 k-points) and 1.7 min (bands at 57 k-points) on 4 vCPUs (Intel Xeon).", "Together these used 26 vCPU-minutes."]}}